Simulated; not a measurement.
{"formula": "Mg2HfPd3", "space_group": "Cmmm", "property": "relaxed structure and formation energy", "method": {"name": "r²SCAN", "program": "dft", "known_error": "On alloys and other crystals with few anions or none in our tests, it missed measured formation enthalpies by 0.05 eV per atom and volumes by 1.5% on average. Its competing phases and elements may have used any of our builds. Put on one zero, their energies agreed within 0.13 meV per atom in nine of ten, but about one magnetic run in fifty ended in another state."}, "notes": ["A learned potential took the relaxation's first steps, and DFT finished it. No distortion of lower symmetry was looked for, except any that an order of spins or orbitals brings, so the crystal may be unstable against one.", "The values with spin–orbit coupling rest on a further run, with no atom moved. All the others leave it out.", "The hull is built from a list of measured and predicted phases of these elements, in the same method. Most of those were relaxed by a learned potential and then loosely by DFT, which in a few left the potential's cell as it was.", "In our tests the cohesive energies of 22 transition metals missed by 0.4 eV per atom on average, and a compound carries its elements' errors in proportion.", "The states at the Fermi level are averaged over about 0.1 eV.", "A label such as Mg1 counts that element's sites, in the structure's order.", "The formation energy is relative to hcp Mg, hcp Hf and fcc Pd (ferromagnetic in r²SCAN, unlike the real metal; the moments lower that metal by about 10 meV per Pd atom)."], "caution": "Some of these results are doubtful; see the notes after them.", "values": {"formation_energy_eV_per_atom": -0.72, "energy_above_hull_meV_per_atom": 0, "cohesive_energy_eV_per_atom": 4.4, "band_gap_eV": 0.0, "states_at_fermi_level_per_eV_per_atom": 0.44, "unenhanced_sommerfeld_coefficient_mJ_per_K2_per_mol_of_atoms": 1.05, "density_g_per_cm3": 9.01, "volume_Å3_per_atom": 16.77, "magnetic_order": "none", "formation_energy_with_spin_orbit_eV_per_atom": -0.719, "band_gap_with_spin_orbit_eV": 0.0, "states_at_fermi_level_with_spin_orbit_per_eV_per_atom": 0.45, "dimensions_of_bonding": 3, "is_polar": false, "nearest_neighbours_Å": {"Mg–Pd": 2.75, "Hf–Pd": 2.76}, "neighbours": {"Mg1": "8 Pd (4 at 2.77 and 4 at 2.85 Å) and 6 Mg (2 at 3.18 and 4 at 3.27 Å)", "Mg2": "8 Pd (4 at 2.81 and 4 at 2.83 Å), 2 Mg at 3.18 Å and 4 Hf at 3.20 Å", "Mg3": "8 Pd (2 at 2.75, 2 at 2.79 and 4 at 2.82 Å), 2 Hf at 3.18 Å and 4 Mg (2 at 3.20 and 2 at 3.27 Å)", "Hf": "8 Pd (2 at 2.76, 4 at 2.78 and 2 at 2.79 Å), 4 Mg (2 at 3.18 and 2 at 3.20 Å) and 2 Hf at 3.36 Å", "Pd1": "2 Hf at 2.76 Å, 6 Mg (2 at 2.77, 2 at 2.79 and 2 at 2.83 Å) and 6 Pd (1 at 3.07 and 5 at 3.28 Å)", "Pd2": "5 Mg at 2.75 to 2.85 Å, 3 Hf (2 at 2.78 and 1 at 2.79 Å) and 6 Pd at 3.10 to 3.28 Å"}, "lowest_mixture_of_other_formulas": [{"formula": "Mg5HfPd6", "space_group": "Immm", "share_of_atoms": 0.5, "formation_energy_eV_per_atom": -0.721, "structure_is_from": "Alexandria"}, {"formula": "MgHfPd2", "space_group": "Fm-3m", "share_of_atoms": 0.5, "formation_energy_eV_per_atom": -0.71, "structure_is_from": "the Materials Project"}], "energy_above_that_mixture_meV_per_atom": -5}, "structure": {"cell": {"a": 4.604, "b": 13.769, "c": 6.351}, "sites": [["Mg", "2a", 0, 0, 0], ["Mg", "2d", 0, 0, 0.5], ["Mg", "4i", 0, 0.3308, 0], ["Hf", "4j", 0, 0.3391, 0.5], ["Pd", "4l", 0, 0.5, 0.242], ["Pd", "8n", 0, 0.1701, 0.2562]], "relaxed_in": "r²SCAN", "before_relaxation": {"source": "a guess, made by putting other elements into another crystal's structure, and relaxing or resizing it with learned potentials", "space_group": "Cmmm", "cell": {"a": 4.611, "b": 13.796, "c": 6.385}, "sites": [["Mg", "2a", 0, 0, 0], ["Mg", "2d", 0, 0, 0.5], ["Mg", "4i", 0, 0.3327, 0], ["Hf", "4j", 0, 0.3388, 0.5], ["Pd", "4l", 0, 0.5, 0.248], ["Pd", "8n", 0, 0.1712, 0.2622]]}}, "notes_on_the_results": {"notes": ["Learned potentials relaxed some other structures of this formula and put them higher, and DFT didn't calculate them, so one may still be lower. The nearest is in space group P-3m1, and is estimated to lie about 5 meV per atom higher.", "The relaxed crystal is itself among the listed phases, one built by analogy with a form of Mg₂Pd₃Zn.", "No lower state came from starting with parallel spins."]}, "run_times": {"relaxation_and_ground_state": ["The learned potential PET-MAD, first guess at the structure, which DFT may not use (12 atoms): 9 s on 4 vCPUs (AMD EPYC).", "r²SCAN single point, 5 runs (12 atoms): from 17 s (160 k-points, light settings) to 42 s (432 k-points) on 4 vCPUs (Intel Xeon), summing to 2.5 min.", "r²SCAN relaxation, 2 runs (12 atoms): 12 s (192 k-points, 5 steps) and 14 s (432 k-points, 4 steps) on 16 vCPUs (Intel Xeon).", "r²SCAN single point with band energies (12 atoms, 216 k-points, bands at 214 k-points): 7 s on 16 vCPUs (AMD EPYC).", "r²SCAN single point with density of states (12 atoms, 135 k-points, 1,080-point k-mesh for the density of states): 5 s on 16 vCPUs (AMD EPYC).", "r²SCAN+SOC single point with density of states (12 atoms, 135 k-points, 1,080-point k-mesh for the density of states): 44 s on 16 vCPUs (Intel Xeon).", "Together these used 33 vCPU-minutes."]}}